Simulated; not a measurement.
{"formula": "Sr2Ta2O7", "space_group": "Cmcm", "property": "thermal expansion", "method": {"name": "harmonic phonons by finite displacements in r²SCAN", "program": "Our DFT code for the forces and phonopy 4.13 for the interpolation, with our own scripts for the force constants and sums", "known_error": "In our tests of r²SCAN, 11 of 136 crystals with a measured structure had an imaginary mode, and in 7 crystals whose lowest mode was at 20i to 73i cm⁻¹, VASP's lay within 9 cm⁻¹ of it."}, "notes": ["Wavevectors q are in the reciprocal axes of the conventional cell.", "The values leave out spin–orbit coupling.", "The remaining notes are on the crystal's structure and ground state.", "In a wide-gap oxide of Ti, V, Nb, Ta, Mo or W, the gap in r²SCAN is typically 0 to 15% below the measured edge of absorption, by our tests."], "caution": "Some of these results are doubtful; see the notes after them.", "values": {"mean_linear_expansion_at_300_K_1e-6_per_K": null}, "structure": {"cell": {"a": 3.958, "b": 27.316, "c": 5.702}, "sites": [["Sr", "4c", 0, 0.2865, 0.25], ["Sr", "4c", 0, 0.5533, 0.25], ["Ta", "4c", 0, 0.1597, 0.25], ["Ta", "4c", 0, 0.945, 0.25], ["O", "4a", 0, 0, 0], ["O", "4c", 0, 0.453, 0.25], ["O", "4c", 0, 0.6493, 0.25], ["O", "8f", 0, 0.0992, 0.0079], ["O", "8f", 0, 0.2063, 0.0119]], "relaxed_in": "r²SCAN", "starting_structure": "a calculated one from the Materials Project"}, "ground_state": {"method": "r²SCAN", "program": "our DFT code", "energy_above_hull_meV_per_atom": 0, "magnetic_order": "none"}, "notes_on_the_results": {"notes": ["No expansion was calculated, since the quasi-harmonic approximation needs every phonon to be real.", "There are imaginary modes at 2 of the 6 wavevectors that were calculated. The lowest calculated mode is 71i cm⁻¹ at q = (1/2, 1/2, 0). It has 93% of its kinetic energy on O. O moves furthest. So the crystal would distort at 0 K, unless zero-point motion prevents it. Heat can make such a structure stable, which harmonic phonons can't show."]}, "run_times": {"this_property": ["Our DFT code, r²SCAN single point (22 atoms, 120 k-points): 34 s on 4 vCPUs (AMD EPYC).", "Our DFT code, r²SCAN single point, 97 runs: from 12 s (22 atoms, 120 k-points) to 53 s (44 atoms, 60 k-points) on 16 vCPUs (AMD EPYC), summing to 58 min.", "Our DFT code, r²SCAN DFPT permittivity and Born charges with their ground state (22 atoms, 40 k-points, further k-points of its own for the field's response): 25 s on 16 vCPUs (AMD EPYC).", "phonopy, phonon spectrum and thermal properties from given force constants (22 atoms): 5 s on 4 vCPUs (AMD EPYC).", "phonopy, phonon density of states from given force constants (22 atoms): 3 s on 4 vCPUs (AMD EPYC).", "Together these used 16 vCPU-hours."]}}